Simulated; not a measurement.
{"formula": "MgMn3CrO8", "space_group": "C2/m", "property": "electric field gradients and quadrupole couplings", "method": {"name": "r²SCAN+U (U = 1.7 eV on Mn and 1 eV on Cr)", "program": "dft", "known_error": "In our tests on 74 crystals, none a known magnet or with a U, 83 quadrupole couplings lay typically 10% from the measured ones, but small ones can be far off, and in four salts with nearly degenerate d orbitals Fe's Mössbauer splittings were mostly 1.6 to 3 times too large."}, "notes": ["The gradients are for atoms at rest. Vzz is the tensor's principal value of largest size. A coupling is the size of eQVzz/h, for the isotope's tabulated quadrupole moment Q (Stone, IAEA, INDC(NDS)-0833, 2021). A site's number counts its element's sites in the structure's order.", "The gradients are those of the magnetic state, whose order, uneven filling of the orbitals or slight distortion can give a site a gradient or an asymmetry that the structure's symmetry forbids. Where it makes a site's atoms differ, the largest is given. An NQR line leaves out the hyperfine field of that order, which would split it.", "The remaining notes are on the crystal's structure and ground state.", "In our tests on oxides, the gap in r²SCAN with a U missed measured ones by 0.5 eV on average, and was about as often too wide as too narrow.", "r²SCAN+U can choose the wrong magnetic order, or give one to a crystal that really has none."], "caution": "Some of these results are doubtful; see the notes after them.", "values": {"sites": {"Mg": {"Vzz_1e21_V_per_m2": 1.4, "asymmetry": 0.06, "isotope": "25Mg", "quadrupole_coupling_size_MHz": 6.74, "highest_NQR_line_MHz": 2.02}, "Mn1": {"Vzz_1e21_V_per_m2": -3.86, "asymmetry": 0.18, "Vzz_axis": "at 71° to its shortest bond (to O)", "isotope": "55Mn", "quadrupole_coupling_size_MHz": 30.8, "highest_NQR_line_MHz": 9.19}, "Mn2": {"Vzz_1e21_V_per_m2": -5.6, "asymmetry": 0.39, "Vzz_axis": "towards a neighbouring O", "isotope": "55Mn", "quadrupole_coupling_size_MHz": 44.7, "highest_NQR_line_MHz": 13.0}, "Cr": {"Vzz_1e21_V_per_m2": -0.88, "asymmetry": 0.49, "isotope": "53Cr", "quadrupole_coupling_size_MHz": 3.2, "highest_NQR_line_MHz": 1.66}, "O1": {"Vzz_1e21_V_per_m2": -7.05, "asymmetry": 0.49, "isotope": "17O", "quadrupole_coupling_size_MHz": 4.37, "highest_NQR_line_MHz": 1.26}, "O2": {"Vzz_1e21_V_per_m2": 2.43, "asymmetry": 0.75, "isotope": "17O", "quadrupole_coupling_size_MHz": 1.5, "highest_NQR_line_MHz": 0.414}, "O3": {"Vzz_1e21_V_per_m2": -3.44, "asymmetry": 0.8, "isotope": "17O", "quadrupole_coupling_size_MHz": 2.13, "highest_NQR_line_MHz": 0.582}}}, "structure": {"cell": {"a": 9.886, "b": 5.76, "c": 5.747, "beta": 122.07}, "sites": [["Mg", "2a", 0, 0, 0], ["Mn", "2b", 0, 0.5, 0], ["Mn", "4f", 0.25, 0.25, 0.5], ["Cr", "2d", 0, 0.5, 0.5], ["O", "4i", 0.2412, 0, 0.703], ["O", "4i", 0.2593, 0, 0.2866], ["O", "8j", 0.0227, 0.2686, 0.2607]], "relaxed_in": "r²SCAN+U (U = 1.7 eV on Mn and 1 eV on Cr)", "starting_structure": "a calculated one from the Materials Project"}, "ground_state": {"method": "r²SCAN+U", "program": "dft", "energy_above_hull_meV_per_atom": 88, "magnetic_order": "ferrimagnetic"}, "notes_on_the_results": {"notes": ["By Löwdin's projections, Mn1's d orbitals hold 5.07 electrons, and dxy + dx²−y² − (dxz + dyz)/2 − dz² is −0.30, with z along the axis of Vzz; Mn2's d orbitals hold 5.00 electrons, and dxy + dx²−y² − (dxz + dyz)/2 − dz² is −0.09, with z along the axis of Vzz. These counts move charge from anions to cations, so they compare only between sites with like neighbours, and to about 0.03 electron. A positive imbalance makes Vzz more positive, but uneven p orbitals, which aren't counted, often outweigh it.", "Where the asymmetry is near 1, Vzz's sign and axis say little.", "The remaining notes are on the crystal's structure and ground state.", "The crystal's relaxation began in space group P-1 with 13 atoms in the primitive cell, and ended within 0.03 Å of the higher symmetry of space group C2/m.", "Another structure of this formula, one from the Materials Project in space group Cm, lies 41 meV per atom below the crystal.", "The electrons with a U may settle in several states, and this is the lowest that a search found in this cell."]}, "run_times": {"this_property": ["r²SCAN+U single point with electric field gradients (13 atoms, 294 k-points, spin-polarised): 28 s on 16 vCPUs (Intel Xeon).", "r²SCAN+U single point (13 atoms, 294 k-points, spin-polarised): 27 s on 16 vCPUs (Intel Xeon).", "Together these used 15 vCPU-minutes."]}}